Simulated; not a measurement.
{"material": "amorphous In₅₁Ga₃₂Al₁₇ oxide", "nominal_atomic_percent": {"Al": 6.8, "Ga": 12.8, "In": 20.4, "O": 60.0}, "how_its_cells_were_made": "The learned potential PET-MAD-S 1.6 cooled 6 melts of about 100 atoms (starting temperature 3200 to 3600 K) at 71 to 79 K/ps, with its pressure corrected to DFT's, to 45% of their starting temperature, and then to 300 K in a few ps. VASP, in r²SCAN+rVV10 without spin, then relaxed each glass's atoms and volume at 0 K. Springs kept the hot anions from pairing. So fast a quench leaves more disorder than a real glass has, and the composition may really crystallise or unmix.", "cell": "Number 5 of 5. One cell's values scatter about the glass's.", "atoms_in_the_cell": {"Al": 7, "Ga": 13, "In": 20, "O": 60}, "structure": {"method": "A learned potential's quench, last relaxed in r²SCAN+rVV10 by our DFT code.", "cubic_cell_side_angstrom": 10.85, "positions_angstrom": {"Al": [[5.54, 9.97, 7.96], [3.64, 8.68, 3.67], [3.39, 5.84, 7.03], [2.74, 6.69, 1.5], [0.29, 10.1, 7.39], [3.83, 5.5, 10.0], [2.11, 2.95, 10.5]], "Ga": [[9.84, 7.27, 5.94], [6.18, 4.78, 7.74], [4.32, 3.26, 5.3], [1.64, 2.27, 2.4], [1.97, 8.11, 6.03], [6.69, 5.59, 0.46], [9.51, 4.07, 6.63], [4.75, 5.74, 3.82], [10.81, 10.43, 1.7], [8.71, 4.14, 9.35], [8.19, 2.75, 1.37], [1.33, 0.09, 4.35], [5.52, 8.73, 10.78]], "In": [[6.54, 7.88, 5.16], [7.06, 2.48, 5.93], [6.55, 0.22, 2.89], [8.26, 10.31, 10.05], [10.45, 1.68, 9.63], [0.11, 4.58, 1.34], [0.65, 5.49, 8.72], [1.46, 4.72, 5.02], [2.44, 1.11, 7.49], [4.4, 0.1, 5.32], [8.2, 5.22, 3.34], [2.2, 8.94, 10.05], [7.71, 8.17, 2.03], [0.33, 7.71, 3.12], [4.87, 3.41, 1.75], [3.6, 0.2, 1.48], [7.47, 7.35, 8.29], [8.17, 10.39, 6.7], [9.61, 2.27, 4.09], [10.01, 7.3, 0.0]], "O": [[2.71, 9.53, 4.99], [6.56, 6.37, 3.67], [7.29, 5.46, 9.47], [10.81, 3.39, 5.48], [5.06, 4.64, 0.02], [1.42, 3.97, 3.04], [4.47, 5.39, 8.35], [1.84, 5.0, 7.15], [3.14, 1.95, 5.7], [1.29, 6.82, 4.83], [5.42, 3.36, 6.79], [9.76, 10.81, 8.22], [1.7, 1.96, 9.16], [6.54, 6.32, 6.76], [3.75, 5.52, 2.29], [9.86, 8.69, 1.56], [6.04, 9.63, 6.26], [8.54, 2.65, 10.43], [5.89, 1.31, 4.68], [9.45, 3.77, 2.44], [0.21, 8.58, 6.5], [0.26, 9.71, 3.52], [0.16, 1.24, 2.95], [8.68, 1.21, 5.7], [8.36, 8.31, 6.49], [7.38, 9.27, 3.71], [6.91, 9.79, 0.77], [3.33, 7.05, 10.71], [5.39, 1.38, 1.58], [7.02, 0.01, 8.44], [5.17, 3.84, 3.8], [0.74, 7.49, 9.51], [7.83, 3.75, 7.65], [3.1, 7.53, 7.25], [0.59, 2.74, 0.55], [6.95, 4.12, 1.66], [4.06, 9.81, 10.68], [8.45, 6.32, 1.36], [6.02, 7.27, 0.9], [9.5, 6.8, 4.17], [2.28, 4.63, 10.09], [5.76, 8.5, 8.94], [3.05, 2.42, 1.04], [3.63, 5.07, 5.4], [1.61, 10.32, 0.81], [8.61, 8.28, 9.67], [8.2, 1.46, 2.64], [4.24, 0.14, 7.48], [10.05, 5.22, 10.29], [2.65, 0.95, 3.3], [0.91, 6.45, 1.49], [9.82, 0.3, 0.23], [2.56, 8.13, 2.47], [9.84, 5.87, 7.14], [10.25, 3.48, 8.38], [4.48, 7.47, 4.57], [1.69, 10.1, 8.4], [0.86, 0.41, 6.13], [4.65, 10.0, 3.18], [8.31, 3.89, 5.01]]}}, "density": {"method": "The volume that VASP's r²SCAN+rVV10 gave after the learned potential's quench.", "known_error": "It was 4% from the measured density (root mean square) in 45 oxide glasses and dense films.", "g_per_cm3": 5.66}, "thermal_conductivity": {"method": "Calculated by the harmonic theory of Allen and Feldman, in r²SCAN+rVV10 without spin, by our plane-wave PAW DFT code. That relaxed the cell's atoms again at its volume, to 0.003 eV/Å, and found its force constants by perturbation theory, at 500 eV and Γ. They were interpolated to 4×4×4 wavevectors, with the long-ranged forces of the Born charges. A mode's diffusivity sums its couplings to the others by the heat flux, and we gave that sum's delta function a Gaussian's standard deviation of 1.1 meV, which is four spacings of the lower half of the modes. The modes have Bose–Einstein statistics, and the structure is frozen at every temperature. Anharmonicity, the long free paths of sound waves, any electrons' heat and a film's interfaces are left out.", "known_error": "It usually reads low, and it failed its check on films. For about 55 bulk oxide glasses at room temperature, it gave a median 0.8 of the measured value, and 0.65 to 1.1 for eight in ten. About a quarter of those were measured as diffusivities, which we multiplied by our own heat capacities. For 19 oxide and nitride films the median was 0.8 too, but that range was 0.5 to 1.6, and it predicted the changes between one laboratory's films no better than assuming none. In–Zn and In–Ga–Zn oxides read 0.45 to 0.75, and no oxide of Hf or Zr could be checked. Other temperatures are nearly unchecked, and the cold values can be much lower still, as Si₃N₄'s was at 100 K.", "at_300_k_w_per_m_k": 0.724, "along_x_y_and_z_at_300_k_w_per_m_k": [0.704, 0.725, 0.742], "by_temperature_w_per_m_k": {"100 K": 0.397, "150 K": 0.528, "200 K": 0.618, "250 K": 0.68, "300 K": 0.724, "400 K": 0.777, "500 K": 0.807, "600 K": 0.824}}, "dielectric_response": {"method": "Perturbation theory in r²SCAN+rVV10 by our DFT code, on a shifted 2×2×2 mesh, with the ions' part from the harmonic modes at Γ. One soft mode can dominate that part in a cell.", "known_error": "These weren't themselves checked against measurements. In 356 oxide cells both constants were a median 2% above those of a method in VASP, whose static constant erred by about 25% against measured oxides. That one was 1.6 to 1.8 times too high for five of nine films with much La or Zr, and only 0.4 to 0.6 of the four highest measured constants, those of Nb₂O₅, SrTa₂O₆, LaLuO₃ and a bismuth borate.", "electronic_dielectric_constant": 3.79, "static_dielectric_constant": 12.5, "mean_born_charges_e": {"Al": 2.66, "Ga": 2.94, "In": 3.21, "O": -2.02}}, "notes_on_the_results": {"remarks": ["One melt gave no relaxation. The relaxation stalled."]}, "run_times": ["r²SCAN+rVV10 relaxation, perturbation theory with a field and Allen–Feldman sums in our DFT code (100 atoms): 600 s on 16 vCPUs (AMD EPYC)."]}